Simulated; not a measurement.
{"formula": "HoCu2In", "space_group": "Fm-3m", "property": "optical response and colour of a metal", "method": {"name": "r²SCAN", "program": "our DFT code", "known_error": "In our tests on 21 metals, its reflectance near 633 nm missed the measured one by 4 percentage points in the median, but by 19 to 28 in copper, TiN and AuAl₂, and in an earlier test by 38 in VN."}, "notes": ["The spectrum is that of independent particles, without local fields or spin–orbit coupling. The free electrons' damping isn't calculated, but taken as 0.1 eV. The transitions between bands are smeared by 0.1 eV, and their lifetimes, which would smooth peaks and dips, are left out.", "A reflectance is a flat surface's at normal incidence, and the colour is that of its mirror reflection in daylight. They and ε are means over polarisations. The film is free-standing and has that mean ε, and the sunlight is AM1.5G. The sphere is far smaller than the wavelength, and a value for a range is a mean over photon energy. The dip is the lowest clear local minimum from 390 to 750 nm, and its place is only rough.", "r²SCAN puts the filled d bands of Cu too high, so any transitions from them begin too low, in a true metal by some tenths of an eV. The 4f electrons of Ho are held in the core, so every transition from or to them is missing.", "The lowest plasmon is taken as the first energy at which ε₁ rises through zero with an ε₂ under 2, or under 5 if that zero is sharp. The strongest peak of energy loss can lie far higher. Over 8 eV ε₁ often grazes zero, so the plasmon can be many eV wide, and another zero could have counted. Its energy hasn't been tested against measurement.", "The remaining notes are on the crystal's structure and ground state.", "Ho is calculated as trivalent, with its 4f electrons held in the core, so their moment and levels are left out. Its PAW file is pslibrary's, regenerated with an added f projector that was set by agreement with VASP."], "values": {"unscreened_plasma_energy_of_free_electrons_eV": 5.09, "lowest_plasmon_eV": 13.49, "interband_onset_eV": null, "reflectance_percent": {"450 nm": 41, "550 nm": 52, "633 nm": 48, "650 nm": 49}, "permittivity_at_633_nm": {"ε1": 1.7, "ε2": 16}, "dip_in_reflectance": {"wavelength_nm": 440, "reflectance_percent": 41}, "interband_ε2": {"0.5 eV": 16, "0.75 eV": 18, "1 eV": 27, "1.25 eV": 23, "1.5 eV": 19, "2 eV": 16, "3 eV": 13, "5 eV": 9.2}, "colour_CIELAB": {"L*": 77, "a*": -6, "b*": 7, "C*": 10}, "sunlight_absorbed_by_an_opaque_piece_percent": 44, "daylight_through_a_10_nm_film_percent": 26, "absorption_of_a_small_sphere_in_water_um2_per_um3": {"400 to 700 nm": 17, "700 to 1350 nm": 6.6}, "mean_interband_ε2_from_800_to_2500_nm": 21}, "structure": {"cell": {"a": 6.551}, "sites": [["Ho", "4a", 0, 0, 0], ["Cu", "8c", 0.25, 0.25, 0.25], ["In", "4b", 0.5, 0.5, 0.5]], "relaxed_in": "r²SCAN", "starting_structure": "a measured one from the Crystallography Open Database"}, "ground_state": {"method": "r²SCAN", "program": "our DFT code", "energy_above_hull_meV_per_atom": 31, "magnetic_order_without_4f_moments": "none"}, "notes_on_the_results": {"notes": ["The mean ε₁ first rises through zero at 1.84 eV, but with an ε₂ of 16 that is too damped to count as a plasmon. The lowest zero that is sharp, or has little loss, is the plasmon at 13.49 eV.", "Up to 8 eV, the mean ε₂ of the transitions between bands has a local peak of 27 at 1.0 eV. It is already over 1 at 0.3 eV, the lowest energy that is looked at, so no onset is given. A clear window, in which it stays under 1 just above the plasmon, is looked for only where the plasmon lies under 5 eV.", "Between 0.5 and 5 eV, a small sphere of it in water absorbs with its most prominent peak at 2.68 eV, where its cross-section for each volume is 25 μm² per μm³ and ε is −0.59 + 11i. By 5 eV that cross-section has risen further, to 58. The sphere's plasmon needs ε₁ near −3.5 and a small ε₂."]}, "run_times": {"this_property": ["Our DFT code, r²SCAN single point with independent-particle optics (4 atoms, 1,024 k-points, 27 empty bands): 2.0 min on 4 vCPUs (AMD EPYC)."]}}